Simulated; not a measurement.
{"formula": "Ag2HfTe3", "space_group": "C2/m", "property": "relaxed structure and formation energy", "method": {"name": "r²SCAN+rVV10", "program": "dft", "known_error": "On compounds with a large volume per atom in our tests, it missed measured formation enthalpies by 0.06 eV per atom and volumes by 1.7% on average. Its competing phases and elements may have used any of our builds. Put on one zero, their energies agreed within 0.13 meV per atom in nine of ten, but about one magnetic run in fifty ended in another state."}, "notes": ["A learned potential took the relaxation's first steps, and DFT finished it. No distortion of lower symmetry was looked for, except any that an order of spins or orbitals brings, so the crystal may be unstable against one.", "The values with spin–orbit coupling rest on a further run, with no atom moved. All the others leave it out.", "The hull is built from a list of measured and predicted phases of these elements, in the same method. Most of those were relaxed by a learned potential and then loosely by DFT, which in a few left the potential's cell as it was.", "In our tests the cohesive energies of 22 transition metals missed by 0.4 eV per atom on average, and a compound carries its elements' errors in proportion.", "A label such as Ag1 counts that element's sites, in the structure's order.", "The formation energy is relative to fcc Ag, hcp Hf and trigonal Te.", "Our list of phases has no other structure of this formula, so none was compared.", "r²SCAN+rVV10 puts Cu's and Ag's filled d levels too high, so such a compound's gap is typically 0.6 to 1.1 eV too narrow, and can close.", "With spin–orbit coupling a gap in r²SCAN+rVV10 is usually too narrow, so it needn't be nearer the real one than the gap without."], "values": {"formation_energy_eV_per_atom": -0.508, "energy_above_hull_meV_per_atom": 23, "cohesive_energy_eV_per_atom": 3.93, "band_gap_eV": 0.72, "gap_is_direct": false, "least_direct_gap_eV": 0.76, "density_g_per_cm3": 7.82, "volume_Å3_per_atom": 27.51, "magnetic_order": "none", "formation_energy_with_spin_orbit_eV_per_atom": -0.502, "band_gap_with_spin_orbit_eV": 0.59, "least_direct_gap_with_spin_orbit_eV": 0.73, "dimensions_of_bonding": 3, "is_polar": false, "nearest_neighbours_Å": {"Ag–Te": 2.75, "Hf–Te": 2.78}, "neighbours": {"Ag1": "4 Te (2 at 2.75, 1 at 2.78 and 1 at 2.87 Å), 1 Ag at 2.83 Å and 2 Hf at 3.19 Å [AgTe₄ tetrahedron, angles 100 to 120°]", "Ag2": "4 Te (1 at 2.75, 1 at 2.80 and 2 at 2.96 Å), 2 Ag at 2.82 Å and 1 Hf at 3.12 Å [AgTe₄, with angles of 90, 98, 121 and 122°]", "Hf": "6 Te at 2.78 to 3.10 Å and 3 Ag (1 at 3.12 and 2 at 3.19 Å) [HfTe₆ octahedron, uneven bonds, angles 73 to 108°]", "Te1": "2 Ag at 2.78 and 2.87 Å and 2 Hf at 2.89 Å", "Te2": "3 Ag (1 at 2.80 and 2 at 2.96 Å) and 3 Hf (2 at 3.03 and 1 at 3.10 Å)", "Te3": "3 Ag at 2.75 Å and 1 Hf at 2.78 Å"}, "lowest_mixture_of_other_formulas": [{"formula": "Ag2Te", "space_group": "P2_1/c", "share_of_atoms": 0.5, "formation_energy_eV_per_atom": -0.081, "structure_is_from": "the Materials Project"}, {"formula": "HfTe2", "space_group": "P-3m1", "share_of_atoms": 0.5, "formation_energy_eV_per_atom": -0.981, "structure_is_from": "the Materials Project"}], "energy_above_that_mixture_meV_per_atom": 23}, "structure": {"cell": {"a": 20.942, "b": 4.199, "c": 7.515, "beta": 92.65}, "sites": [["Ag", "4i", 0.0392, 0, 0.1588], ["Ag", "4i", 0.2924, 0, 0.5482], ["Hf", "4i", 0.353, 0, 0.9353], ["Te", "4i", 0.0976, 0, 0.8335], ["Te", "4i", 0.2426, 0, 0.1958], ["Te", "4i", 0.4217, 0, 0.627]], "relaxed_in": "r²SCAN+rVV10", "before_relaxation": {"source": "a calculated one, made by putting other elements into a structure from the Materials Project or the Crystallography Open Database and relaxing it with the learned potential PET-OMat", "space_group": "C2/m", "cell": {"a": 21.166, "b": 4.243, "c": 7.677, "beta": 93.4}, "sites": [["Ag", "4i", 0.0402, 0, 0.1602], ["Ag", "4i", 0.2923, 0, 0.5481], ["Hf", "4i", 0.3524, 0, 0.9281], ["Te", "4i", 0.0979, 0, 0.843], ["Te", "4i", 0.2438, 0, 0.1945], ["Te", "4i", 0.4211, 0, 0.6279]]}}, "notes_on_the_results": {"notes": ["Through its 4 Te, Ag1 shares edges with 1 Ag and 2 Hf, and corners with 4 Ag (Ag–Te–Ag 100 to 113°) and 2 Hf. Through its 4 Te, Ag2 shares a face with 1 Hf, edges with 2 Ag, and corners with 4 Ag (Ag–Te–Ag 90 to 113°) and 7 Hf. Through its 6 Te, Hf shares a face with 1 Ag, edges with 2 Ag and 4 Hf, and corners with 9 Ag.", "The relaxed crystal is itself among the listed phases, one built by analogy with a form of Cu₂HfTe₃.", "No moments survive from a start with parallel spins.", "The band gap is indirect, from a point near k = (0, 0.13, 0) to the zone-boundary point k = (0, 0, 0.5). The least direct gap lies at the zone-boundary point k = (1, 0, 0). Here k is in the reciprocal axes of the conventional cell."]}, "run_times": {"relaxation_and_ground_state": ["r²SCAN+rVV10 single point, 2 runs (12 atoms, 36 k-points): 17 s and 29 s (spin-polarised) on 4 vCPUs (AMD EPYC).", "r²SCAN+rVV10 single point, 2 runs (12 atoms): 13 s (135 k-points) and 17 s (160 k-points) on 16 vCPUs (AMD EPYC).", "r²SCAN+rVV10 relaxation (12 atoms, 60 k-points, 8 steps): 27 s on 16 vCPUs (AMD EPYC).", "r²SCAN+rVV10 single point with band energies, 2 runs (12 atoms, 80 k-points): 23 s (bands at 40 k-points) and 24 s (bands at 134 k-points) on 16 vCPUs.", "r²SCAN+rVV10+SOC single point with band energies, 2 runs (12 atoms, 36 k-points): 19 s (bands at 11 k-points) and 28 s (with a search for the band edges over many further k-points) on 16 vCPUs (AMD EPYC).", "Together these used 43 vCPU-minutes."]}}